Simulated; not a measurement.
{"formula": "Pd12In3Sn", "space_group": "P4/mmm", "property": "optical response and colour of a metal", "method": {"name": "r²SCAN", "program": "dft", "known_error": "In our tests on 21 metals, its reflectance near 633 nm missed the measured one by 4 percentage points in the median, but by 19 to 28 in copper, TiN and AuAl₂, and in an earlier test by 38 in VN."}, "notes": ["The spectrum is that of independent particles, without local fields or spin–orbit coupling. The free electrons' damping isn't calculated, but taken as 0.1 eV. The transitions between bands are smeared by 0.1 eV, and their lifetimes, which would smooth peaks and dips, are left out.", "A reflectance is a flat surface's at normal incidence, and the colour is that of its mirror reflection in daylight. They and ε are means over polarisations. The film is free-standing and has that mean ε, and the sunlight is AM1.5G. The sphere is far smaller than the wavelength, and a value for a range is a mean over photon energy.", "The lowest plasmon is taken as the first energy at which ε₁ rises through zero with an ε₂ under 2, or under 5 if that zero is sharp."], "structure": {"cell": {"a": 4.004, "c": 15.966}, "sites": [["Pd", "1a", 0, 0, 0], ["Pd", "1b", 0, 0, 0.5], ["Pd", "2g", 0, 0, 0.2509], ["Pd", "4i", 0, 0.5, 0.125], ["Pd", "4i", 0, 0.5, 0.376], ["In", "1c", 0.5, 0.5, 0], ["In", "2h", 0.5, 0.5, 0.2495], ["Sn", "1d", 0.5, 0.5, 0.5]], "relaxed_in": "r²SCAN", "starting_structure": "a calculated one from the Alexandria database"}, "values": {"unscreened_plasma_energy_of_free_electrons_eV": 4.27, "least_unscreened_plasma_energy_over_polarisations_eV": 3.93, "polarisation_of_plasmon_and_onset": "across c", "lowest_plasmon_eV": null, "interband_onset_eV": null, "reflectance_percent": {"450 nm": 61, "550 nm": 65, "633 nm": 68, "650 nm": 68}, "permittivity_at_633_nm": {"ε1": -13, "ε2": 29}, "interband_ε2": {"0.5 eV": 45, "0.75 eV": 25, "1 eV": 25, "1.25 eV": 29, "1.5 eV": 39, "2 eV": 26, "3 eV": 11, "5 eV": 5.2}, "plasmonic_quality_−ε1/ε2_at_633_nm": 0.45, "colour_CIELAB": {"L*": 85, "a*": 1, "b*": 4, "C*": 4}, "sunlight_absorbed_by_an_opaque_piece_percent": 37, "daylight_through_a_10_nm_film_percent": 19, "width_of_hyperbolic_range_eV": 0.0, "absorption_of_a_small_sphere_in_water_um2_per_um3": {"400 to 700 nm": 16, "700 to 1350 nm": 3.9}, "mean_interband_ε2_from_800_to_2500_nm": 30}, "ground_state": {"method": "r²SCAN", "program": "dft", "energy_above_hull_meV_per_atom": 24, "magnetic_order": "none"}, "notes_on_the_results": {"notes": ["The free electrons' plasma energy is 4.27 eV (4.4 across c and 3.9 along c). The plasmon is given for light polarised across c, where the crystal conducts best. That polarisation's ε₁ first rises through zero at 0.93 eV, but with an ε₂ of 26 that is too damped to count as a plasmon. That polarisation has no plasmon up to 24 eV.", "Up to 8 eV, the mean ε₂ of the transitions between bands has a local peak of 41 at 1.6 eV. For light polarised across c, the ε₂ of the transitions between bands is already over 1 at 0.3 eV, the lowest energy that is looked at, so no onset is given.", "The absorption of a small sphere of it in water has no strong, clear peak between 0.5 and 5 eV, but rises to 93 μm² per μm³ by 5 eV. The sphere's plasmon needs ε₁ near −3.5 and a small ε₂.", "From 7.00 eV to 7.08 eV, ε₁ is negative for one polarisation and positive for another, and that is the widest of several such stretches. But to count as hyperbolic it has to be larger in size than ε₂ in both, and no such range is 0.05 eV wide. Within that stretch it comes nearest at 7.03 eV, where ε is −0.02 + 3.7i across c and 0.03 + 3.6i along c."]}, "run_times": {"this_property": ["r²SCAN single point with independent-particle optics (16 atoms, 256 k-points, 128-point k-mesh for the optics, 273 bands, k·p interpolation between the k-points): 6.1 min on 4 vCPUs (Intel Xeon)."]}}